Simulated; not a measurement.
{"formula": "SrCoAgGe", "space_group": "P4/nmm", "property": "magnetic ground state among collinear orders", "method": {"name": "r²SCAN", "program": "dft", "known_error": "On metals of V to Ni other than oxides and halides in our tests, it told rightly whether a magnet has a net moment or is an antiferromagnet in 82 of 96, made strong magnets' net moments 14% too large on average, and gave moments to 13 of 22 that have no magnetic order. Its competing phases and elements may have used any of our builds. Put on one zero, their energies agreed within 0.13 meV per atom in nine of ten, but about one magnetic run in fifty ended in another state."}, "notes": ["The moments are spins alone, and a site's is that within a sphere whose radius is about 0.4 of its atom's shortest bond.", "r²SCAN puts the magnetic metals Cr, Fe and Co too low in energy beside many of their compounds, so one that has been made can seem unstable, most of all where that element is among its competing phases.", "Plain r²SCAN's moments in the antiferromagnetic metals that we tested were about right where the measured ones are large, but 1 to 2 μB too high where those are about 2 μB or less. Plain r²SCAN also gives moments, small or large, to many metals that have no magnetic order."], "caution": "Some of these results are doubtful; see the notes after them.", "structure": {"origin_choice": 2, "cell": {"a": 3.987, "c": 10.994}, "sites": [["Sr", "2c", 0.25, 0.25, 0.2513], ["Co", "2a", 0.75, 0.25, 0], ["Ag", "2b", 0.75, 0.25, 0.5], ["Ge", "2c", 0.25, 0.25, 0.8881]], "relaxed_in": "r²SCAN", "starting_structure": "a calculated one from the Alexandria database"}, "values": {"magnetic_order": "antiferromagnetic", "kind_of_order_is_decided_in_this_method": true, "net_moment_μB_per_formula_unit": 0.0, "site_moments_μB": {"Co": [1.29, -1.29]}, "list_of_orders": [{"order": "spins opposed in all of the Co–Co pairs at 2.78 Å and all at 11.09 Å (0.4 μB on Co)", "energy_meV_per_magnetic_atom": -0.4}, {"order": "spins opposed in all of the Co–Co pairs at 2.78 Å and half at 11.09 Å (0.3 μB on Co)", "energy_meV_per_magnetic_atom": -0.3}, {"order": "spins opposed in all of the Co–Co pairs at 2.78 Å and none at 11.09 Å (0.3 μB on Co)", "energy_meV_per_magnetic_atom": -0.2}, {"order": "no moments", "energy_meV_per_magnetic_atom": 0}, {"order": "the ground state's order (spins opposed in half of the Co–Co pairs at 2.78 Å and all at 11.09 Å)", "energy_meV_per_magnetic_atom": 5.3}]}, "ground_state": {"method": "r²SCAN", "program": "dft", "energy_above_hull_meV_per_atom": 124}, "notes_on_the_results": {"notes": ["By their coarse meshes of k-points, the list's energies can be several meV off.", "Spins are opposed in half of the Co–Co pairs at 2.82 Å and in all at 3.99 Å. The spins form alternating (111) layers, 2.7 Å apart.", "This is the lowest state found from 11 collinear starts. The list's distances and energies, per Co, are from rougher runs with fewer k-points, on the structure relaxed from parallel spins. With the two compared states relaxed and with the full k-points, this state lies 11.0 meV per Co below the state without moments. The order that is lowest in the list has no final run to set against this one, so the pattern of the opposed spins is in doubt. The list leaves out further states, from +5.3 up.", "In its magnetic order, a distortion strains the crystal by up to 0.3%, which is averaged out in the structure that is given."]}}